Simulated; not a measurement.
{"formula": "NaMg3(HAsO4)2(AsO4)", "space_group": "C2/c", "property": "spin–orbit splittings at the band edges", "method": {"name": "r²SCAN with spin–orbit coupling", "program": "dft", "known_error": "In our tests on 11 semiconductors with no atom heavier than tellurium, r²SCAN's split-off energies were typically 5% under the measured ones (in Carrier and Wei, arXiv:cond-mat/0403409), while its gaps are usually too narrow, and its spin splittings have had only one test against measurement (Sakano et al., arXiv:1205.3005)."}, "notes": ["The bands, and so the gap, were made self-consistent with spin–orbit coupling, with no atom moved.", "The crystal has an inversion, which with time reversal keeps every level twofold, so no band's spins are split.", "Coordinates of k are in the reciprocal axes of the conventional cell.", "The remaining notes are on the crystal's structure and ground state.", "The gap in r²SCAN is typically 20 to 30% too narrow, by our tests."], "values": {"r²SCAN_gap_without_the_coupling_eV": 4.49, "r²SCAN_gap_with_the_coupling_eV": 4.49, "valence_top_at": "near k = (0, 1, 0.04)", "conduction_bottom_at": "Γ", "valence_spin_splitting_meV": 0, "valence_spin_splitting_coefficient_α_eV_Å": 0, "conduction_spin_splitting_meV": 0, "conduction_spin_splitting_coefficient_α_eV_Å": 0}, "structure": {"cell": {"a": 11.958, "b": 12.318, "c": 6.752, "beta": 112.6}, "sites": [["Na", "4e", 0, 0.0275, 0.25], ["Mg", "4e", 0, 0.7233, 0.25], ["Mg", "8f", 0.2079, 0.1609, 0.6184], ["H", "8f", 0.1131, 0.5082, 0.305], ["As", "4e", 0, 0.3134, 0.25], ["As", "8f", 0.218, 0.1149, 0.1113], ["O", "8f", 0.0346, 0.2351, 0.4733], ["O", "8f", 0.1172, 0.3958, 0.2714], ["O", "8f", 0.1292, 0.4071, 0.8343], ["O", "8f", 0.1477, 0.0045, 0.5917], ["O", "8f", 0.155, 0.1789, 0.8744], ["O", "8f", 0.2124, 0.1862, 0.3175]], "relaxed_in": "r²SCAN", "starting_structure": "a calculated one from the Materials Cloud three-dimensional crystals database, as copied in the data set Massive Atomic Diversity"}, "ground_state": {"method": "r²SCAN", "program": "dft", "energy_above_hull_meV_per_atom": 0, "magnetic_order": "none"}, "notes_on_the_results": {"notes": ["Without the coupling, neither edge is a threefold level that lies clear of the other bands, so no split-off energy is given."]}, "run_times": {"this_property": ["r²SCAN+SOC single point with band energies (42 atoms, 24 k-points, with a search for the band edges over many further k-points): 34 s on 16 vCPUs (AMD EPYC)."]}}